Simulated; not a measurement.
{"formula": "La3Pd4As4", "space_group": "Immm", "property": "orbital make-up of the electronic states", "method": {"name": "r²SCAN, with Löwdin's projections of the states", "program": "our DFT code", "known_error": "In our tests on 61 crystals, our DFT code and VASP agreed within 0.05 eV on a centre and 1 point on a share nine times in ten, but another choice of orbitals often changes a share by 10 to 60% of itself, and typically moves a centre by 0.1 eV, or by 0.3 for an early metal's d and 0.7 for a metal's p."}, "notes": ["Our DFT code projects the states on free atoms' orbitals, made orthogonal by Löwdin's method, and our own script averages over energy, so counts and shares are approximate.", "A shell's centre is the mean energy of the middle 80% of its filled states, over all its element's atoms, and its marks are the means around their 10% and 90% points. Its count includes its share of the bonds, so a formally empty shell has one too.", "Energies are from the Fermi level, and states are counted down to −12 eV, or −17 for La 5d, As 4s and As 4p. A shell may have gaps between its marks, so its centre is a mean and needn't be a level. Weight in a distant band can pull a mark far out, and the centre too.", "Densities of states are of both spins, and are converged to about 5%, except beside narrow peaks and in dips. Those at the Fermi level are averaged over about 0.1 eV, so beside a steep edge they take in its tail.", "The rest of the states lies in shells that aren't named, such as most elements' outer s, or in no orbital, as between the atoms. Most metals' empty p shells aren't projected on, so their neighbours' counts and shares take in part of that weight.", "The d shell of La is wide enough to take in part of the neighbours' states, so its weight in the filled states and at the Fermi level can be too high.", "The f shell of La is empty in the free atom, so its count is mixed in from other states, and its weight in the filled states and at the Fermi level depends much on the projection."], "values": {"filled_shells": {"La 5d": {"electrons_per_atom": 2.0, "centre_eV": -2.68, "lower_mark_eV": null, "upper_mark_eV": -0.4}, "La 4f": {"electrons_per_atom": 0.2, "centre_eV": -2.11, "lower_mark_eV": -5.0, "upper_mark_eV": -0.3}, "Pd 4d": {"electrons_per_atom": 9.2, "centre_eV": -3.36, "lower_mark_eV": -5.0, "upper_mark_eV": -1.5}, "As 4s": {"electrons_per_atom": 1.5, "centre_eV": -11.53, "lower_mark_eV": -12.6, "upper_mark_eV": -7.1}, "As 4p": {"electrons_per_atom": 3.6, "centre_eV": -3.61, "lower_mark_eV": -5.6, "upper_mark_eV": -0.8}}, "states_at_the_fermi_level_per_eV_per_atom": 0.35, "mean_states_per_eV_per_atom_in_ranges_from_the_fermi_level": {"−1.5 to 0 eV": 0.54, "−0.3 to 0 eV": 0.51, "0 to 0.3 eV": 0.33, "0 to 1.5 eV": 0.43}, "shares_at_the_fermi_level_percent": {"La 5d": 37, "Pd 4d": 26, "As 4p": 24, "La 4f": 5, "As 4s": 1, "the rest": 7}, "states_at_the_fermi_level_per_eV_per_atom_of_its_element": {"La 5d": 0.48, "La 4f": 0.062, "Pd 4d": 0.25, "As 4s": 0.014, "As 4p": 0.23}}, "structure": {"cell": {"a": 4.243, "b": 4.354, "c": 25.323}, "sites": [["La", "2a", 0, 0, 0], ["La", "4j", 0.5, 0, 0.3482], ["Pd", "4i", 0, 0, 0.2519], ["Pd", "4j", 0.5, 0, 0.0949], ["As", "4i", 0, 0, 0.4493], ["As", "4j", 0.5, 0, 0.1929]], "relaxed_in": "r²SCAN", "starting_structure": "a calculated one from the Alexandria database"}, "ground_state": {"method": "r²SCAN", "program": "our DFT code", "energy_above_hull_meV_per_atom": 35, "magnetic_order": "none"}, "notes_on_the_results": {"notes": ["Part of La 5d lies far down, among the s bands, which pull its lower mark down to −8.0 eV, so that isn't given as a value.", "Within 1.5 eV of the Fermi level the density of states, per eV and atom and averaged over about 0.1 eV, is highest (0.71) at −0.55 eV. Within 1.5 eV of the Fermi level it is lowest (0.26) at +0.40 eV."]}, "run_times": {"this_property": ["Our DFT code, r²SCAN single point with density of states (11 atoms, 9×9×9 k-mesh, 16×16×16 k-mesh for the density of states): 78 s on 16 vCPUs (AMD EPYC)."]}}